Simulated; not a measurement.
{"formula": "Sc3CoAg2", "space_group": "Cmmm", "property": "magnetic ground state among collinear orders", "method": {"name": "r²SCAN", "program": "dft", "known_error": "On metals of V to Ni other than oxides and halides in our tests, it told rightly whether a magnet has a net moment or is an antiferromagnet in 82 of 96, made strong magnets' net moments 14% too large on average, and gave moments to 13 of 22 that have no magnetic order. Its competing phases and elements may have used any of our builds. Put on one zero, their energies agreed within 0.13 meV per atom in nine of ten, but about one magnetic run in fifty ended in another state."}, "notes": ["The moments are spins alone, and a site's is that within a sphere whose radius is about 0.4 of its atom's shortest bond.", "A label such as Sc2 counts that element's sites, in the structure's order.", "r²SCAN puts the magnetic metals Cr, Fe and Co too low in energy beside many of their compounds, so one that has been made can seem unstable, most of all where that element is among its competing phases.", "Plain r²SCAN's moments in the antiferromagnetic metals that we tested were about right where the measured ones are large, but 1 to 2 μB too high where those are about 2 μB or less. Plain r²SCAN also gives moments, small or large, to many metals that have no magnetic order."], "caution": "Some of these results are doubtful; see the notes after them.", "structure": {"cell": {"a": 4.673, "b": 13.994, "c": 6.807}, "sites": [["Sc", "4k", 0, 0, 0.2364], ["Sc", "8n", 0, 0.3273, 0.2297], ["Co", "4i", 0, 0.1654, 0], ["Ag", "2b", 0.5, 0, 0], ["Ag", "2c", 0.5, 0, 0.5], ["Ag", "4j", 0, 0.164, 0.5]], "relaxed_in": "r²SCAN", "starting_structure": "a calculated one from the Alexandria database"}, "values": {"magnetic_order": "antiferromagnetic", "kind_of_order_is_decided_in_this_method": true, "net_moment_μB_per_formula_unit": 0.0, "site_moments_μB": {"Sc2": [0.15, -0.15], "Co": [1.53, -1.53]}, "list_of_orders": [{"order": "the ground state's order (spins opposed in none of the Co–Co pairs at 3.34 Å, all at 4.66 Å, none at 4.69 Å and all at 6.76 Å)", "energy_meV_per_magnetic_atom": -35}, {"order": "spins opposed in none of the Co–Co pairs at 3.34 Å, all at 4.66 Å, none at 4.69 Å and none at 6.76 Å", "energy_meV_per_magnetic_atom": -13.3}, {"order": "spins opposed in none of the Co–Co pairs at 3.34 Å, none at 4.66 Å, none at 4.69 Å and all at 6.76 Å", "energy_meV_per_magnetic_atom": -10.0}, {"order": "parallel spins", "energy_meV_per_magnetic_atom": 0}, {"order": "spins opposed in all of the Co–Co pairs at 3.34 Å, none at 4.66 Å, none at 4.69 Å and none at 6.76 Å", "energy_meV_per_magnetic_atom": 60}]}, "ground_state": {"method": "r²SCAN", "program": "dft", "energy_above_hull_meV_per_atom": 29}, "notes_on_the_results": {"notes": ["By their coarse meshes of k-points, the list's energies can be several meV off.", "Spins are parallel out to 3.33 Å, and opposed in all of the Co–Co pairs at 4.63 Å and in none at 4.67 Å.", "This is the lowest state found from 13 collinear starts. The list's distances and energies, per Co, are from rougher runs with fewer k-points, on the structure relaxed from parallel spins. With the two compared states relaxed and with the full k-points, this state lies 29 meV per Co below parallel spins. The list leaves out further states, from +12.8 up."]}}